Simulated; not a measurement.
{"formula": "ZrTiMn2", "space_group": "P4/mmm", "property": "electric field gradients and quadrupole couplings", "method": {"name": "r²SCAN", "program": "dft", "known_error": "In our tests on 74 crystals, none a known magnet or with a U, 83 quadrupole couplings lay typically 10% from the measured ones, but small ones can be far off, and in four salts with nearly degenerate d orbitals Fe's Mössbauer splittings were mostly 1.6 to 3 times too large."}, "notes": ["The gradients are for atoms at rest. Vzz is the tensor's principal value of largest size. A coupling is the size of eQVzz/h, for the isotope's tabulated quadrupole moment Q (Stone, IAEA, INDC(NDS)-0833, 2021).", "The gradients are those of the magnetic state, whose order, uneven filling of the orbitals or slight distortion can give a site a gradient or an asymmetry that the structure's symmetry forbids. Where it makes a site's atoms differ, the largest is given. An NQR line leaves out the hyperfine field of that order, which would split it.", "The remaining notes are on the crystal's structure and ground state.", "r²SCAN can give a metal moments that are too large, or that the real one lacks, and can choose the wrong order.", "r²SCAN's large moments on Mn made several metals' volumes over 5% too large in our tests."], "caution": "Some of these results are doubtful; see the notes after them.", "values": {"sites": {"Zr": {"Vzz_1e21_V_per_m2": -6.4, "asymmetry": 0.0, "isotope": "91Zr", "quadrupole_coupling_size_MHz": 27.2, "highest_NQR_line_MHz": 8.17}, "Ti": {"Vzz_1e21_V_per_m2": 1.88, "asymmetry": 0.0, "isotope": "49Ti", "quadrupole_coupling_size_MHz": 11.2, "highest_NQR_line_MHz": 2.41}, "Mn": {"Vzz_1e21_V_per_m2": -0.11, "asymmetry": 0.0, "Vzz_axis": "along c (towards a neighbouring Mn)", "isotope": "55Mn", "quadrupole_coupling_size_MHz": 0.884, "highest_NQR_line_MHz": 0.265}}}, "structure": {"cell": {"a": 3.197, "c": 6.599}, "sites": [["Zr", "1a", 0, 0, 0], ["Ti", "1b", 0, 0, 0.5], ["Mn", "2h", 0.5, 0.5, 0.2827]], "relaxed_in": "r²SCAN", "starting_structure": "a calculated one from the Alexandria database"}, "ground_state": {"method": "r²SCAN", "program": "dft", "energy_above_hull_meV_per_atom": 66, "magnetic_order": "ferrimagnetic"}, "notes_on_the_results": {"notes": ["By Löwdin's projections, Mn's d orbitals hold 5.72 electrons, and dxy + dx²−y² − (dxz + dyz)/2 − dz² is +0.03, with z along the axis of Vzz. These counts move charge from anions to cations, so they compare only between sites with like neighbours, and to about 0.03 electron. A positive imbalance makes Vzz more positive, but uneven p orbitals, which aren't counted, often outweigh it.", "At Zr and Ti, a coarser mesh of k-points may change the gradient by up to a quarter, or by 0.04 × 10²¹ V/m² where it is small."]}, "run_times": {"this_property": ["r²SCAN single point with electric field gradients, 2 runs (4 atoms, spin-polarised): 22 s (5,776 k-points) and 46 s (14,872 k-points) on 16 vCPUs (AMD EPYC).", "r²SCAN single point (4 atoms, 3,150 k-points, spin-polarised): 1.9 min on 4 vCPUs (Intel Xeon).", "Together these used 26 vCPU-minutes."]}}